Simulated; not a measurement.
{"formula": "CeAuAl", "space_group": "Pnma", "property": "magnetic ground state among collinear orders", "method": {"name": "r²SCAN", "program": "dft", "known_error": "On compounds of Ce, Yb and the actinides in our tests, it told rightly whether a magnet has a net moment or is an antiferromagnet in 29 of 41, and gave moments to 30 of 43 that have no magnetic order. Its competing phases and elements may have used any of our builds. Put on one zero, their energies agreed within 0.13 meV per atom in nine of ten, but about one magnetic run in fifty ended in another state."}, "notes": ["The moments are spins alone, and a site's is that within a sphere whose radius is about 0.4 of its atom's shortest bond.", "The values with spin–orbit coupling rest on a further run, with no atom moved and the spins started along c. All the others leave it out. A small change in Ce's spin doesn't show that the coupling matters little.", "The polarisation is averaged over about 0.1 eV.", "r²SCAN leaves the 4f electron of trivalent Ce at the Fermi level, which can make an insulator a metal. A partly filled 4f shell has several states in r²SCAN, and a calculation can end in one that is up to 0.1 eV per atom above the lowest.", "r²SCAN can give a metal moments that are too large, or that the real one lacks, and can choose the wrong order.", "The moment on Ce is the spin alone, without the orbital moment, which opposes the spin and is usually larger."], "caution": "Some of these results are doubtful; see the notes after them.", "structure": {"cell": {"a": 7.567, "b": 4.595, "c": 7.74}, "sites": [["Ce", "4c", 0.0098, 0.25, 0.1953], ["Au", "4c", 0.2973, 0.25, 0.9082], ["Al", "4c", 0.1716, 0.25, 0.5811]], "relaxed_in": "r²SCAN", "starting_structure": "a calculated one from the Materials Project"}, "values": {"magnetic_order": "ferromagnetic", "kind_of_order_is_decided_in_this_method": false, "net_moment_μB_per_formula_unit": 1.19, "magnetisation_T": 0.21, "site_moments_μB": {"Ce": 1.0}, "spin_polarisation_at_fermi_level_percent": 11, "with_spin_orbit": {"sizes_of_spin_moments_μB": {"Ce": 0.97}, "net_spin_moment_μB_per_formula_unit": 1.15}, "without_it_on_the_same_k_points": {"sizes_of_spin_moments_μB": {"Ce": 1.0}, "net_spin_moment_μB_per_formula_unit": 1.21}, "list_of_orders_from_another_structure_or_filling": [{"order": "parallel spins", "energy_meV_per_magnetic_atom": 0}, {"order": "spins opposed in half of the Ce–Ce pairs at 3.89 Å and 1/3 at 4.57 Å", "energy_meV_per_magnetic_atom": 4.5}, {"order": "spins opposed in half of the Ce–Ce pairs at 3.89 Å and 2/3 at 4.57 Å", "energy_meV_per_magnetic_atom": 5.8}, {"order": "spins opposed in half of the Ce–Ce pairs at 3.89 Å and none at 4.57 Å", "energy_meV_per_magnetic_atom": 6.2}, {"order": "spins opposed in all of the Ce–Ce pairs at 3.89 Å and 2/3 at 4.57 Å", "energy_meV_per_magnetic_atom": 9.9}]}, "measured": ["The measured magnetic order is antiferromagnetic, by magnetic susceptibility and resistivity, at low temperature (Menon and Malik, Physical Review B, 1995).", "A real order can be non-collinear, or repeat over a longer distance than any of the few arrangements that are calculated."], "ground_state": {"method": "r²SCAN", "program": "dft", "energy_above_hull_meV_per_atom": 0}, "notes_on_the_results": {"notes": ["By their coarse meshes of k-points, the list's energies can be several meV off.", "The runs in the list of orders had another structure, spin state or filling of the orbitals than the ground state, so their energies don't measure the coupling of its spins.", "The crystal's relaxation began in space group P6_3/mmc with 6 atoms in the primitive cell, and didn't keep that symmetry.", "Learned potentials relaxed some other structures of this formula and put them higher, and DFT didn't calculate them, so one may still be lower.", "The magnetic order is undecided, since the lowest states are too close to rank with confidence. One of them has opposed spins and no net moment, and the values are for another.", "This is the lowest state found from eight collinear starts. The list's distances and energies, per Ce, are from rougher runs with fewer k-points, on the structure to which parallel spins first relaxed. With the two compared states relaxed and with the full k-points, the best other state lies 0.5 meV per Ce higher. The list leaves out further states, from +8.8 up.", "Parallel spins gain 130 meV per Ce by a distortion that changes the crystal's symmetry, to which an opposed order led, and the comparison allows for that. Much of that gain may come from another filling of the f orbitals, and not from the atoms' moves."]}}